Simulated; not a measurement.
{"formula": "FeCo2Ni", "space_group": "P4/mmm", "property": "electric field gradients and quadrupole couplings", "method": {"name": "r²SCAN", "program": "our DFT code", "known_error": "In our tests on 74 crystals, none a known magnet or with a U, 83 quadrupole couplings lay typically 10% from the measured ones, but small ones can be far off, and in four salts with nearly degenerate d orbitals Fe's Mössbauer splittings were mostly 1.6 to 3 times too large."}, "notes": ["The gradients are for atoms at rest. Vzz is the tensor's principal value of largest size. A coupling is the size of eQVzz/h, for the isotope's tabulated quadrupole moment Q (Stone, IAEA, INDC(NDS)-0833, 2021).", "The gradient at Ni is less sure than the known error says. In our repeats of gradients over 0.3 × 10²¹ V/m² that passed our other checks, our DFT code's and VASP's sizes differed by over a quarter at 17 of 48 sites of Ni and 12 of 44 of Ir, against 4% of all others.", "The gradients are those of the magnetic state, whose order, uneven filling of the orbitals or slight distortion can give a site a gradient or an asymmetry that the structure's symmetry forbids. Where it makes a site's atoms differ, the largest is given. An NQR line leaves out the hyperfine field of that order, which would split it.", "The remaining notes are on the crystal's structure and ground state.", "r²SCAN puts the magnetic metals Cr, Fe and Co too low in energy beside many of their compounds, so one that has been made can seem unstable, most of all where that element is among its competing phases.", "r²SCAN can give a metal moments that are too large, or that the real one lacks, and can choose the wrong order."], "caution": "Some of these results are doubtful; see the notes after them.", "structure": {"cell": {"a": 3.484, "c": 3.609}, "sites": [["Fe", "1a", 0, 0, 0], ["Co", "2e", 0, 0.5, 0.5], ["Ni", "1c", 0.5, 0.5, 0]], "relaxed_in": "r²SCAN", "starting_structure": "a calculated one from the Alexandria database"}, "values": {"sites": {"Fe": {"Vzz_1e21_V_per_m2": -1.19, "asymmetry": 0.0}, "Co": {"Vzz_1e21_V_per_m2": 2.09, "asymmetry": 0.81, "Vzz_axis": "at right angles to c", "isotope": "59Co", "quadrupole_coupling_size_MHz": 21.3, "highest_NQR_line_MHz": 4.23}, "Ni": {"Vzz_1e21_V_per_m2": -1.04, "asymmetry": 0.0, "isotope": "61Ni", "quadrupole_coupling_size_MHz": 4.07, "highest_NQR_line_MHz": 2.04}}}, "ground_state": {"method": "r²SCAN", "program": "our DFT code", "energy_above_hull_meV_per_atom": 66, "magnetic_order": "ferromagnetic"}, "notes_on_the_results": {"notes": ["By Löwdin's projections, Co's d orbitals hold 7.77 electrons, and dxy + dx²−y² − (dxz + dyz)/2 − dz² is +0.07, with z along the axis of Vzz. These counts move charge from anions to cations, so they compare only between sites with like neighbours, and to about 0.03 electron. A positive imbalance makes Vzz more positive, but uneven p orbitals, which aren't counted, often outweigh it.", "At Fe and Ni, a coarser mesh of k-points may change the gradient by up to a quarter, or by 0.04 × 10²¹ V/m² where it is small.", "Where the asymmetry is near 1, Vzz's sign and axis say little."]}, "run_times": {"this_property": ["Our DFT code, r²SCAN single point with electric field gradients, 2 runs (4 atoms, spin-polarised): 60 s (8,670 k-points) and 1.8 min (22,218 k-points) on 16 vCPUs (AMD EPYC).", "Our DFT code, r²SCAN single point (4 atoms, 4,704 k-points, spin-polarised): 99 s on 4 vCPUs (AMD EPYC).", "Together these used 52 vCPU-minutes."]}}